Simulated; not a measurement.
{"step": "SiBr3I* → SiBr2I* + Br*", "face": "ZrSi₂(021)", "about": "Part of a network of reactions for the thermal atomic layer deposition of ZrSi2 on itself. The slab was cut from the crystal at rev-vdW-DF2's lattice (a = 3.698, b = 14.789, c = 3.674 Å), and is 8.9 Å thick, with its lowest 56% of atoms held and Si outermost. In rev-vdW-DF2 it had the lowest surface energy, by only 2.8%, of 36 endings of 9 low-index faces that aren't polar, each in its smallest cell, at chemical potentials midway between those of the film's equilibria with its two neighbouring solids. In rev-vdW-DF2's tests of this slab with Cl, CO and an adatom, a finer k-mesh than the energies' moved an energy of adsorption by up to 0.02 eV (1.3%), a wider cell (where the site was the same) by 0.03 eV (2.3%), and more held layers by 0.10 eV (7.1%), where the percentages are of those energies' mean size. By rev-vdW-DF2's static energies this ending would take up more Si even at the film's Si-poor limit, so a lone fragment here binds to a face that would probably be partly covered.", "method": "Plane-wave PAW DFT in our DFT code. rev-vdW-DF2 made the structures and vibrations, from starts that learned potentials proposed, and r²SCAN+rVV10, optB88-vdW and RPBE are single points on those structures. optB88-vdW is close kin to rev-vdW-DF2, so their agreement shows little, and RPBE has no dispersion, so it binds large fragments too weakly. A star marks what is adsorbed. Each fragment is alone in its cell on a clean face, where a film that grows is crowded and rough. Energies are electronic, with no zero-point energy unless they say so. The slab is Zr18Si36, with its lowest 30 atoms held, in a cell of 0.92 nm² by 27.5 Å, with a dipole correction. Its k-mesh is 2×2 shifted for structures and 3×3 for energies, which are extrapolated from a Gaussian smearing of 0.2 eV. Each energy had a search for lower electronic states. rev-vdW-DF2's also tested for a magnet, and the other methods have spin only where it found one. Wavenumbers are with the slab held still, so by the reduced mass the stretch of a bond to one of its atoms is too low, by up to about half where that atom is much the lighter. Reactants and products are each at their lowest found, and apart, from runs that aren't among those timed here. For a metal complex that any cycle doses, a whole silane, H2, O2, O3 and N2O, that is only among the forms in which it lands from the gas. Free molecules and solids were relaxed in rev-vdW-DF2 too, in cells and meshes of their own, and each method has one cutoff for them and the slab. Atoms count as bonded within 1.22 times the sum of their covalent radii plus 0.1 Å, and hollows of different stacking aren't told apart.", "search": "The learned potential PET-MAD began 36 scans and 80 guesses with the bonds half made, and refined the lowest. Another learned potential climbed from 32 copies of the lowest tops. DFT tried 3 of the lowest paths, and a lower one may exist. Moves between sites and conformers are taken to be faster than the step. One calculator jumped between all these structures, which is the likely cause of any warning on its trajectory's energy.", "known_errors": ["Against 15 barriers of small molecules on Ru, Rh, Ir and NiAl, derived from measurements (three are those of functionals that match molecular beams, one of them RPBE), the mean absolute error was 0.41 eV (46% of the mean size) in rev-vdW-DF2, 0.50 (55%) in r²SCAN+rVV10, 0.35 (39%) in optB88-vdW and 0.16 (18%) in RPBE. On average rev-vdW-DF2 put the 7 from the gas 0.56 eV (77%) too low, the 5 splittings on the surface 0.29 eV (31%) too low and the 3 recombinations 0.28 eV (22%) too high. In rev-vdW-DF2, 29 differences between them of over 0.2 eV (0.87 on average) were 58% off, and 86% had the right sign. So rev-vdW-DF2 missed our pass mark (0.2 eV and 25%, with differences under 50% off and 85% right in sign). RPBE met it. Trends between faces are barely tested. No measured case had a halogen, a precursor or a large ligand, or was on Mo or a silicide.", "A random 162 steps were searched again on PET-MAD alone, about three times as hard and from another seed. In rev-vdW-DF2 its top was over 0.1 eV lower (about 14% of a typical barrier) in 24, and that much higher in 11. Only 10 of the lower ones were converged saddles that lead to the products, and those were at most 0.5 eV lower.", "As a test of the program alone, VASP made r²SCAN+rVV10 single points on the same structures for 1099 steps of smaller fragments without spin. Its barriers differed from our DFT code's by a mean 0.004 eV (0.6% of their mean size), and by at most 0.03."], "outcome": "On the lowest proposed path DFT couldn't converge this step's saddle, so the barrier is only an estimate, which may be too high or too low. The top is no stationary point: DFT relaxed it with its reacting coordinates held where PET-MAD's path was highest, and with springs on any other bond within the adsorbate that was about to part. ", "reaction_energy_eV": {"rev-vdW-DF2": -1.73, "r²SCAN+rVV10": -1.89, "optB88-vdW": -1.58, "RPBE": -1.06, "range": "0.83 eV, 53% of their mean size (0.31 eV without RPBE)", "signs": "agree"}, "in_rev-vdW-DF2": {"apart": {"SiBr3I*": "I to 1 Si and 1 Zr", "Br*": "Br to 1 Si and 1 Zr", "SiBr2I*": "Si to 1 Si; Br to 1 Zr; I to 1 Si and 1 Zr"}, "at_the_top": {"bonds_to_the_slab_Å": {"I5–Zr(s)": [3.03], "I5–Si(s)": [3.05]}, "own_bonds_Å": {"Br1–Si2": 2.23, "Si2–Br3": 2.28, "Si2–Br4": 2.24, "Si2–I5": 2.64}, "bader_charge_e": -0.23, "bader_charges_e": {"Br1": -0.61, "Si2": 1.86, "Br3": -0.6, "Br4": -0.62, "I5": -0.26}, "work_function_eV": {"clean": 4.95, "with_it": 4.98}, "d_band_centre_of_the_bonded_atoms_when_clean_eV": 1.31, "largest_move_of_a_slab_atom_Å": 0.15, "wavenumbers_cm-1": "10 18 19 32 38 45 68 77 89 104 111 161 356 408 440", "structure_Å": "Br1 0.00 0.00 5.56; Si2 -0.79 -0.36 3.51; Br3 -2.02 1.46 2.91; Br4 -2.17 -2.12 3.54; I5 1.23 -0.93 1.90; Zr(s) 0.57 -0.30 -0.99; Si(s) 2.88 -1.82 -0.50"}}, "notes": ["SiBr3I* is taken as it lands from the gas, with no full bond from its Si to the slab. A form with one may be much lower, and may be the one in which it lands on another face.", "In RPBE the reactant lies above the free molecule at this structure, so that method's rates here mean little."], "run_times": ["a search for a fragment's poses with the learned potential PET-MAD (59 atoms): 802 s on 16 vCPUs (Intel Xeon).", "a search for a step's saddles with the learned potential PET-MAD (59 atoms): 2,244 s on 16 vCPUs (Intel Xeon).", "rev-vdW-DF2 search for a saddle and its ends in our DFT code, with the learned potential PET-MAD choosing the steps (59 atoms): 2,529 s on 16 vCPUs (AMD EPYC).", "rev-vdW-DF2 relaxation of a slab in our DFT code (54 atoms): 18 s on 16 vCPUs (AMD EPYC).", "rev-vdW-DF2 single point on a slab in our DFT code, with a search for lower electronic states, 3 runs (54 to 59 atoms): 10 to 330 s each on 16 vCPUs (AMD EPYC, Intel Xeon).", "r²SCAN+rVV10 single point on a slab in our DFT code, with a search for lower electronic states, 2 runs (54 to 59 atoms): 95 to 227 s each on 16 vCPUs (Intel Xeon).", "optB88-vdW single point on a slab in our DFT code, with a search for lower electronic states, 2 runs (54 to 59 atoms): 35 to 75 s each on 16 vCPUs (Intel Xeon).", "RPBE single point on a slab in our DFT code, with a search for lower electronic states, 2 runs (54 to 59 atoms): 42 to 62 s each on 16 vCPUs (Intel Xeon).", "searches for saddles and their ends with a learned potential, and not DFT (59 atoms): 20 s on one shared H100.", "rev-vdW-DF2 force constants of an adsorbate by finite differences in our DFT code (59 atoms): 214 s on 16 vCPUs (AMD EPYC)."]}